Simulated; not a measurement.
{"formula": "Cs2SnBr6", "space_group": "Fm-3m", "property": "relaxed structure and ground state", "method": {"name": "LAK", "program": "VASP 6.6.1", "in_general": "The crystal is relaxed with density functional theory in VASP, a plane-wave PAW code, using LAK, a meta-GGA functional, with spin. DFT starts from a learned potential's guess (PET-MAD or PET-OMat) where that lies near the starting structure, and from the starting structure too where the guess goes far. A few collinear magnetic orders are tried wherever a moment survives, and the relaxation keeps the starting symmetry unless such an order lowers it. All this is at 0 K, for perfectly ordered crystals, without zero-point energy, spin–orbit coupling, a Hubbard U or long-range dispersion forces. VASP gives the energies, forces and stresses, and our own optimiser moves the atoms and the cell, with the stress corrected for the finite cutoff."}, "structure": {"cell": {"a": 10.919}, "sites": [["Cs", "8c", 0.25, 0.25, 0.25], ["Sn", "4a", 0, 0, 0], ["Br", "24e", 0.2426, 0, 0]], "relaxed_in": "LAK", "starting_structure": "a calculated one from the Materials Project", "before_relaxation": {"space_group": "Fm-3m", "cell": {"a": 10.986}, "sites": [["Cs", "8c", 0.25, 0.25, 0.25], ["Sn", "4a", 0, 0, 0], ["Br", "24e", 0.2394, 0, 0]]}}, "values": {"volume_Å3_per_atom": 36.16, "density_g_per_cm3": 4.41, "formation_energy_eV_per_atom": -1.428, "band_gap_eV": 1.88, "least_direct_gap_eV": 1.88, "magnetic_order": "none"}, "notes_on_the_results": {"notes": ["Relaxed Cs₂SnBr₆: space group Fm-3m, 9 atoms in the primitive cell, 36.16 Å³ per atom, 4.41 g/cm³", "Neighbours: Cs has 12 Br at 3.86 Å [CsBr₁₂ cuboctahedron]. Sn has 6 Br at 2.65 Å [SnBr₆ octahedron]. Br has 1 Sn at 2.65 Å and 4 Cs at 3.86 Å.", "Formation energy: −1.428 eV per atom, from bcc Cs (space group Im-3m), grey Sn (space group Fd-3m) and solid Br₂ (space group Cmce).", "Magnetism: no moments survive from a start with parallel spins.", "Band gap (LAK): 1.88 eV, direct, at Γ."]}, "run_times": {"this_calculation": ["VASP, LAK single point (9 atoms, 16 k-points, spin-polarised, light settings): 2.0 min on 4 vCPUs (Intel Xeon).", "The learned potential PET-OMat, finite-difference Hessian to precondition DFT's relaxation, 2 runs (9 atoms): 14 to 18 s each on 4 vCPUs (AMD EPYC).", "VASP, LAK relaxation, 2 runs (9 atoms): 3.9 min (16 k-points, 4 steps) and 4.8 min (4×4×4 k-mesh, 3 steps) on 4 vCPUs (AMD EPYC).", "VASP, LAK single point with band energies (9 atoms, 3×3×3 k-mesh, bands at 22 k-points): 4.7 min on 4 vCPUs (AMD EPYC).", "Together these used 64 vCPU-minutes."]}}